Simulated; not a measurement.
{"title": "On GaN(0001), with three Cl for every four top Ga atoms, one Ga atom takes 1 OiPr in exchange for the surface's halide", "sort": "ligand exchange", "process": "A model of a step in thermal atomic layer etching. Materials and reagents are varied systematically, so this pair needn't be a known or workable etch.", "surface": "GaN(0001), with three Cl for every four top Ga atoms. The reacting atom is one of the top Ga atoms, chosen for its bonds to Cl. It starts with 3 N and 2 Cl as neighbours, of which no Cl is terminal.", "notation": "Each energy is that of its equation's right side less the left, so it's negative where energy is released. What isn't in square brackets is a gas. OiPr is isopropoxide.", "series": [{"series": "On chlorides, heavier halides and chlorinated surfaces, a metal atom takes 1 OiPr in exchange for the surface's halide", "what_changes": "the surface", "here": "GaN(0001), with three Cl for every four top Ga atoms"}, {"series": "On GaN(0001), with three Cl for every four top Ga atoms, one Ga atom takes 1 of an anionic ligand in exchange for the surface's halide", "what_changes": "the ligand", "here": "OiPr"}, {"series": "On GaN(0001), with three Cl for every four top Ga atoms, one Ga atom takes one OiPr after another", "what_changes": "their number", "here": 1}], "method": {"slab": "The slab was cut from the bulk crystal, with 4 bilayers, and H on three in four of the back's N atoms, which fills its bands. The lowest 2 bilayers and those H are held. For this record DFT relaxed all but the 57 held atoms of the slab's 114 (Ga₄₈N₄₈H₉Cl₉), in a periodic cell of 11.01 by 11.01 Å at 120° (1.05 nm²) that is 32.5 Å high.", "dft": "Plane-wave PAW DFT in our DFT code, with a cutoff of 570 eV (around which the plane waves fade out), a 2×2 mesh of k-points shifted from Γ by 0.5 and 0.5 of a step, Gaussian smearing of 0.02 eV and a dipole correction. Each gas is one molecule in a box, at the same cutoff. Structures were converged on r²SCAN+rVV10's own forces, to 0.03 eV/Å unless a doubt says otherwise, by our optimiser, in which a learned potential only chooses the next point. Each energy is then a single point with a search for lower electronic states, magnetic ones included. The values in HSE06-D3(BJ), rev-vdW-DF2, RPBE and ωB97M-V are such single points on r²SCAN+rVV10's structures, and not those methods' own minima or saddles. RPBE has no dispersion term, so can put a state that dispersion binds, as it does a large adsorbed molecule, far too high.", "search": "Each changed surface was searched with the potential PET-MAD-S 1.6, learned from r²SCAN without spin, with D3(BJ) added, in 144 relaxations from random starts, short hot dynamics, ligands placed anew and hops of anions. Only forms in which every ligand is whole and bonded to the reacting atom, and no other metal atom has moved by over 1.6 Å, were counted. Molecules' shapes and spins were searched with the learned potential OrbMol-v2. DFT relaxed the lowest one or few of each, and its own lowest is given. A lower form may exist."}, "known_errors": ["This sort missed our check against the temperatures at which chlorosilanes and TiCl₄ begin to etch fluoride powders, which tests only an order. Over 17 cases, the energy of an atom's whole removal from one flat face in r²SCAN+rVV10 put 28 of 38 like pairs (74%) in the measured order, where the mark was 75% and chance gives 50%. Those cases rest on seven slabs, and no other ligand or sort of surface was tested.", "A search with twice the effort and another seed led DFT to a form of one of the changed surfaces over 0.1 eV lower in 11 of 46 repeated cases (by up to 1.33 eV). Those repeats were made without any deeper search. On halides, slabs with 1.5 to 2.1 times the atoms changed 12 cases' energies by 0.076 eV on average (2.1% of their mean size), and by at most 0.22. VASP, on the same structures and where it found the same total moments, changed 26 cases' energies by 0.035 eV on average (1.3% of their mean size), and by at most 0.18. A finer k-mesh changed 24 cases' energies by 0.007 eV on average (0.2% of their mean size), and by at most 0.08.", "With two or more ligands on the atom, one search alone can miss a far lower form. ", "Molecules and crystals passed our check of the changes between like cases, against measured or tabulated enthalpies, which include the vibrations that these energies lack. r²SCAN+rVV10's mean errors, with their shares of the enthalpies' mean size, were 0.17 eV (5%) for 19 sublimations of halides, 0.10 eV (9%) for 13 gaseous dimers and adducts, 0.31 eV (33%) for 9 gas reactions that each exchange two to four F for Cl (half of it from InF₃ alone) and 0.33 eV (35%) for 4 reactions that form gaseous acetylacetonates. In the first two groups its values mostly lie above the enthalpies. On r²SCAN+rVV10's structures the four shares were 4, 8, 50 and 52% in HSE06-D3(BJ); 11, 10, 39 and 46% in rev-vdW-DF2; 43, 42, 41 and 53% in RPBE; 4, 5, 35 and 24% in ωB97M-V.", "Energies are electronic ones, extrapolated to no smearing, with no zero-point, thermal or entropy terms and no spin–orbit coupling. They hold for this slab and coverage, and the slab's size wasn't varied for this case.", "These are differences between minima. No barrier was calculated, nor any decomposition of the ligands, and each gas is the one written molecule, though some would condense or form larger ones."], "doubts": ["The slab is undoped, so the field of the crystal's spontaneous polarisation isn't screened by carriers."], "values": [{"quantity": "energy to take up the last ligand from its acid", "definition": "[the starting surface] + iPrOH → [the surface with 1 OiPr on its Ga atom and 1 Cl fewer] + HCl", "eV": {"r²SCAN+rVV10": 0.37, "HSE06-D3(BJ)": 0.5, "rev-vdW-DF2": 0.4, "RPBE": 1.14, "ωB97M-V": 0.34}, "agreement": "The 4 methods with dispersion agree on the sign, and span 0.16 eV, or 43% of r²SCAN+rVV10's value. RPBE, without dispersion, has the same sign as r²SCAN+rVV10."}], "notes": ["With 1 OiPr, 3 of the surface's own Cl have gone to new sites, and that state's energy includes this, on which the methods can differ much."], "states": {"about": "All of these are r²SCAN+rVV10's, unless a key names another method. An atom's number is its place in the cell, and a bonded neighbour is any atom within about 1.3 times the sum of the covalent radii. A slab's gap and edges are those of the whole thin slab at its k-points, surface states and underside included, so they aren't the material's own. Those points omit Γ, so they can overstate even the slab's gap, and serve only to compare states. The dipole is the whole cell's, and is positive where its positive end is on top. Numbers differ from state to state. Positions are those of the reacting atom, its ligands and their bonded neighbours, or of the atoms around a vacancy, with the vacuum along +z.", "each": [{"state": "the starting surface", "formula": "Ga₄₈N₄₈H₉Cl₉", "bonded_neighbours_Å": {"Ga90": "N74 1.95, N78 1.97, N81 1.98, Cl111 2.58, Cl107 2.64"}, "bonds_that_tie_it_to_the_surface_Å": {"Ga90": [1.95, 1.97, 1.98, 2.58, 2.64]}, "bader_charges_e": {"Ga90": 1.68}, "gap_eV": {"r²SCAN+rVV10": 3.03, "HSE06-D3(BJ)": 3.75}, "band_edges_from_the_vacuum_eV": {"r²SCAN+rVV10": {"highest_filled": -7.92, "lowest_empty": -4.89}, "HSE06-D3(BJ)": {"highest_filled": -8.5, "lowest_empty": -4.75}}, "dipole_e_Å": -2.03, "positions_Å": "N74 3.71 -0.10 14.73; N78 3.63 3.10 14.79; N81 6.39 1.68 14.70; Ga90 4.57 1.50 15.44; Cl107 2.76 0.96 17.29; Cl111 6.00 0.35 17.26"}, {"state": "the surface with 1 OiPr on its Ga atom and 1 Cl fewer", "formula": "Ga₄₈C₃H₁₆N₄₈OCl₈", "other_starts_relaxed_by_dft_lie_higher_by_eV": [0.0, 0.0, 0.0], "bonded_neighbours_Å": {"Ga90": "N74 1.94, N81 1.96, N78 1.99, O114 2.08, Cl106 2.79"}, "bonds_that_tie_it_to_the_surface_Å": {"Ga90": [1.94, 1.96, 1.99, 2.79]}, "ligands'_bonds_to_metal_atoms_Å": ["OiPr: O114–Ga90 2.08, O114–Ga93 2.10"], "rise_from_its_starting_place_Å": 0.03, "bader_charges_e": {"Ga90": 1.73, "O114": -1.18, "sum over the ligands": -0.62}, "gap_eV": {"r²SCAN+rVV10": 3.03, "HSE06-D3(BJ)": 3.76}, "band_edges_from_the_vacuum_eV": {"r²SCAN+rVV10": {"highest_filled": -7.28, "lowest_empty": -4.24}, "HSE06-D3(BJ)": {"highest_filled": -7.86, "lowest_empty": -4.11}}, "dipole_e_Å": -1.66, "positions_Å": "N74 3.67 -0.01 14.69; N78 3.65 3.10 14.81; N81 6.44 1.71 14.76; Ga90 4.62 1.49 15.47; Ga93 7.23 0.07 15.49; Cl106 2.47 1.35 17.24; O114 5.59 0.22 16.80; C115 5.86 0.33 18.26; C116 4.98 -0.54 19.13; C117 5.77 1.77 18.70; H118 6.89 -0.03 18.37; H119 5.05 -1.59 18.87; H120 3.94 -0.22 19.10; H121 5.34 -0.43 20.15; H122 4.73 2.10 18.73; H123 6.33 2.44 18.04; H124 6.19 1.88 19.70"}, {"state": "iPrOH", "formula": "C₃H₈O", "bonded_neighbours_Å": {"H1": "O2 0.96"}, "bader_charges_e": {"H1": 0.55, "O2": -1.11}}, {"state": "HCl", "formula": "HCl", "bonded_neighbours_Å": {"H1": "Cl2 1.28"}, "bader_charges_e": {"H1": 0.29, "Cl2": -0.29}}]}, "run_times": ["r²SCAN+rVV10 relaxation in our DFT code, with the learned potential PET-MAD choosing the steps, 5 runs (114 to 124 atoms): 104 to 245 s each on 16 vCPUs (AMD EPYC, Intel Xeon).", "r²SCAN+rVV10 single point in our DFT code, with a search for lower electronic states, 5 runs (114 to 124 atoms): 192 to 369 s each on 16 vCPUs (AMD EPYC, Intel Xeon, Intel Xeon 6975P-C).", "search for low forms with the learned potential PET-MAD and D3(BJ), 2 runs (114 to 124 atoms): 891 to 3,644 s each on 16 vCPUs (AMD EPYC, Intel Xeon).", "rev-vdW-DF2 single point in our DFT code, with a search for lower electronic states, 2 runs (114 to 124 atoms): 173 to 218 s each on 16 vCPUs (AMD EPYC 9755, Intel Xeon).", "RPBE single point in our DFT code, with a search for lower electronic states, 2 runs (114 to 124 atoms): 128 to 153 s each on 16 vCPUs (AMD EPYC, Intel Xeon 6975P-C).", "HSE06-D3(BJ) single point in our DFT code, with a search for lower electronic states, 2 runs (114 to 124 atoms): 27 to 39 s each on one H100.", "ωB97M-V single point in our DFT code, with a search for lower electronic states, 2 runs (114 to 124 atoms): 77 to 80 s each on one H100.", "search for a molecule's low forms with the learned potential OrbMol-v2, 2 runs (2 to 12 atoms): 9 to 19 s each on 8 vCPUs (AMD EPYC).", "r²SCAN+rVV10 relaxation of a molecule in our DFT code, with the learned potential OrbMol-v2 choosing the steps, 2 runs (2 to 12 atoms): 13 to 18 s each on 16 vCPUs (AMD EPYC).", "r²SCAN+rVV10 single point of a molecule in our DFT code, with a search for lower electronic states, 2 runs (2 to 12 atoms): 37 to 40 s each on 8 vCPUs (AMD EPYC).", "rev-vdW-DF2 single point of a molecule in our DFT code, with a search for lower electronic states, 2 runs (2 to 12 atoms): 21 to 24 s each on 8 vCPUs (AMD EPYC).", "RPBE single point of a molecule in our DFT code, with a search for lower electronic states, 2 runs (2 to 12 atoms): 9 to 14 s each on 8 vCPUs (AMD EPYC).", "HSE06-D3(BJ) single point of a molecule in our DFT code, with a search for lower electronic states, 2 runs (2 to 12 atoms): 17 to 32 s each on 8 vCPUs (AMD EPYC).", "a run of our DFT code that needed more memory (12 atoms): 41 s on 8 vCPUs (AMD EPYC).", "ωB97M-V single point of a molecule in our DFT code, with a search for lower electronic states (12 atoms): 16 s on one H200.", "ωB97M-V single point of a molecule in our DFT code, with a search for lower electronic states (2 atoms): 60 s on 8 vCPUs (AMD EPYC)."]}